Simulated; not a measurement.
{"formula": "Ca2PtCu2", "space_group": "Immm", "property": "electric field gradients and quadrupole couplings", "method": {"name": "r²SCAN", "program": "dft", "known_error": "These runs use's own PAW data, which differ from the ground state's."}, "notes": ["The gradients are for atoms at rest. Vzz is the tensor's principal value of largest size. A coupling is the size of eQVzz/h, for the isotope's tabulated quadrupole moment Q (Stone, IAEA, INDC(NDS)-0833, 2021).", "Spin–orbit coupling is left out, which can move the gradients at and beside Pt. In our tests it moved some heavy elements' by next to nothing, and Bi's in Bi₂Se₃ by over half.", "We haven't compared a gradient at Pt with measurement, so the known error doesn't cover it."], "caution": "Some of these results are doubtful; see the notes after them.", "structure": {"cell": {"a": 4.514, "b": 4.996, "c": 8.776}, "sites": [["Ca", "4i", 0, 0, 0.3076], ["Pt", "2b", 0, 0.5, 0.5], ["Cu", "4g", 0, 0.2528, 0]], "relaxed_in": "r²SCAN", "starting_structure": "a calculated one from the Alexandria database"}, "values": {"sites": {"Ca": {"Vzz_1e21_V_per_m2": -1.86, "asymmetry": 0.21, "isotope": "43Ca", "quadrupole_coupling_size_MHz": 1.84, "highest_NQR_line_MHz": 0.392}, "Pt": {"Vzz_1e21_V_per_m2": -25.1, "asymmetry": 0.29, "Vzz_axis": "along a"}, "Cu": {"Vzz_1e21_V_per_m2": 7.42, "asymmetry": 0.17, "isotope": "63Cu", "quadrupole_coupling_size_MHz": 39.5, "highest_NQR_line_MHz": 19.8}}}, "ground_state": {"method": "r²SCAN", "program": "dft", "energy_above_hull_meV_per_atom": 48, "magnetic_order": "none"}, "notes_on_the_results": {"notes": ["By Löwdin's projections in the DFT code, Pt's d orbitals hold 9.23 electrons, and dxy + dx²−y² − (dxz + dyz)/2 − dz² is +0.04, with z along the axis of Vzz. These counts move charge from anions to cations, so they compare only between sites with like neighbours, and to about 0.03 electron. A positive imbalance makes Vzz more positive, but uneven p orbitals, which aren't counted, often outweigh it.", "The gradient at Pt is what is left of large parts that cancel.", "At Ca and Cu, a coarser mesh of k-points may change the gradient by up to a quarter, or by 0.04 × 10²¹ V/m² where it is small."]}, "run_times": {"this_property": ["r²SCAN single point with electric field gradients (5 atoms, 3,888 k-points): 3.5 min on 4 vCPUs (Intel Xeon).", "r²SCAN single point with electric field gradients on a coarser k-mesh as a check (5 atoms, 2,000 k-points): 32 s on 4 vCPUs (Intel Xeon).", "r²SCAN single point (5 atoms, 864 k-points): 21 s on 4 vCPUs (AMD EPYC).", "Together these used 17 vCPU-minutes."]}}